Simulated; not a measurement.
{"formula": "C16H16Se2", "space_group": "P2_1/c", "property": "orbital make-up of the electronic states", "method": {"name": "r²SCAN+rVV10, with Löwdin's projections of the states", "program": "our DFT code", "known_error": "In our tests on 61 crystals, our DFT code and VASP agreed within 0.05 eV on a centre and 1 point on a share nine times in ten, but another choice of orbitals often changes a share by 10 to 60% of itself, and typically moves a centre by 0.1 eV, or by 0.3 for an early metal's d and 0.7 for a metal's p."}, "notes": ["Our DFT code projects the states on free atoms' orbitals, made orthogonal by Löwdin's method, and our own script averages over energy, so counts and shares are approximate.", "A shell's centre is the mean energy of the middle 80% of its filled states, over all its element's atoms, and its marks are the means around their 10% and 90% points. Its count includes its share of the bonds, so a formally empty shell has one too.", "Energies are from the valence-band top, and states are counted down to −12 eV, or −17 for C 2p and Se 4p. A shell may have gaps between its marks, so its centre is a mean and needn't be a level. Weight in a distant band can pull a mark far out, and the centre too.", "The shares of the highest filled and the lowest empty state are means over any states that are degenerate with them. Those within 0.3 eV can differ, since a flatter band nearby can outweigh that state.", "The rest of the states lies in shells that aren't named, such as most elements' outer s, or in no orbital, as between the atoms.", "These states are calculated without spin–orbit coupling, which would split Se 4p.", "The remaining notes are on the crystal's structure and ground state.", "In a crystal of molecules, the gap in r²SCAN+rVV10 was typically 35 to 45% narrower than by G₀W₀ in our tests."], "structure": {"cell": {"a": 8.052, "b": 4.727, "c": 16.842, "beta": 97.28}, "sites": [["C", "4e", 0.0396, 0.249, 0.1294], ["C", "4e", 0.1787, 0.0448, 0.1242], ["C", "4e", 0.1825, 0.1439, 0.9769], ["C", "4e", 0.2443, 0.5147, 0.5524], ["C", "4e", 0.2451, 0.5944, 0.6943], ["C", "4e", 0.3728, 0.7096, 0.1948], ["C", "4e", 0.375, 0.7106, 0.5541], ["C", "4e", 0.4386, 0.6509, 0.1241], ["H", "4e", 0.0305, 0.086, 0.5841], ["H", "4e", 0.0522, 0.1495, 0.688], ["H", "4e", 0.0549, 0.22, 0.9773], ["H", "4e", 0.1957, 0.5415, 0.7496], ["H", "4e", 0.26, 0.1699, 0.47], ["H", "4e", 0.422, 0.6046, 0.25], ["H", "4e", 0.426, 0.754, 0.4987], ["H", "4e", 0.461, -0.0025, 0.3762], ["Se", "4e", 0.1808, 0.5559, 0.3748]], "relaxed_in": "r²SCAN+rVV10", "starting_structure": "a measured one from the Crystallography Open Database"}, "values": {"filled_shells": {"C 2p": {"electrons_per_atom": 3.1, "centre_eV": null, "lower_mark_eV": null, "upper_mark_eV": -1.5}, "H 1s": {"electrons_per_atom": 0.7, "centre_eV": -5.83, "lower_mark_eV": -9.7, "upper_mark_eV": -3.0}, "Se 4p": {"electrons_per_atom": 4.1, "centre_eV": -2.02, "lower_mark_eV": -6.7, "upper_mark_eV": -0.2}}, "shares_within_0.3_eV_of_the_valence_band_top_percent": {"Se 4p": 81, "C 2p": 15, "H 1s": 3, "the rest": 2}, "shares_within_0.3_eV_of_the_conduction_band_bottom_percent": {"C 2p": 75, "Se 4p": 13, "H 1s": 2, "the rest": 10}, "shares_of_the_highest_filled_state_percent": {"Se 4p": 75, "C 2p": 21, "H 1s": 3, "the rest": 2}, "shares_of_the_lowest_empty_state_percent": {"C 2p": 70, "Se 4p": 16, "H 1s": 2, "the rest": 12}}, "ground_state": {"method": "r²SCAN+rVV10", "program": "our DFT code", "energy_above_hull_meV_per_atom": 149, "magnetic_order": "none"}, "notes_on_the_results": {"notes": ["Part of C 2p lies far down, among the s bands, which pull its lower mark down to −11.4 eV, and can pull its centre too, which comes out at −5.42 eV, so neither is given as a value.", "The remaining notes are on the crystal's structure and ground state.", "Its volume ends 6% smaller than in the measured structure from which it began. The calculation leaves out thermal and zero-point expansion."]}, "run_times": {"this_property": ["Our DFT code, r²SCAN+rVV10 single point with density of states (68 atoms, 72 k-points, 336-point k-mesh for the density of states): 3.8 min on 16 vCPUs (Intel Xeon)."]}}